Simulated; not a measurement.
{"formula": "CoW2Cl10", "space_group": "Cc", "property": "a calculation that gave no result", "of": {"calculation": "a slab", "settings": {"faces": 3, "most_electrons": 3000, "hybrid_electrons": 1200, "states": true, "thickness": 12, "hybrid": true}, "face": "(1 0 1)"}, "method": {"name": "a slab, for the crystal as relaxed in r²SCAN+U+rVV10 (U = 2.3 eV on Co and 3 eV on W)", "program": "dft"}, "notes": ["Those differ slightly, which adds to the error of any difference between the runs, and can by itself fail a check.", "The remaining notes are on the crystal's structure and ground state.", "The magnetic orders were compared without spin–orbit coupling, which is strong on W, and can change which is lowest.", "r²SCAN+U+rVV10 can choose the wrong magnetic order, or give one to a crystal that really has none.", "With a U, an order of the d orbitals can distort a crystal far more than it really does."], "caution": "The crystal's structure or ground state is in some doubt; see the notes after the results.", "structure": {"cell": {"a": 6.169, "b": 17.815, "c": 11.764, "beta": 101.45}, "sites": [["Co", "4a", 0, 0.0404, 0], ["W", "4a", 0.0034, 0.2452, 0.0012], ["W", "4a", 0.0045, 0.4516, 0.0019], ["Cl", "4a", 0.1123, 0.1524, 0.8833], ["Cl", "4a", 0.1165, 0.3452, 0.8838], ["Cl", "4a", 0.1359, 0.0466, 0.3784], ["Cl", "4a", 0.1365, 0.4533, 0.3837], ["Cl", "4a", 0.1605, 0.2486, 0.388], ["Cl", "4a", 0.3468, 0.2506, 0.1142], ["Cl", "4a", 0.3669, 0.045, 0.1197], ["Cl", "4a", 0.3739, 0.4533, 0.1253], ["Cl", "4a", 0.3921, 0.1549, 0.6192], ["Cl", "4a", 0.3931, 0.3473, 0.619]], "relaxed_in": "r²SCAN+U+rVV10 (U = 2.3 eV on Co and 3 eV on W)", "starting_structure": "a calculated one from the Materials Project"}, "ground_state": {"method": "r²SCAN+U+rVV10", "program": "dft", "energy_above_hull_meV_per_atom": 18, "magnetic_order": "ferrimagnetic", "kind_of_order_is_decided_in_this_method": false}, "notes_on_the_results": {"notes": ["The slab of (1 0 1) gave no values. A run needed more time or memory than it was given.", "The remaining notes are on the crystal's structure and ground state.", "The crystal's relaxation moved far from the starting structure.", "The crystal's structure is within 0.1 Å of space group C2/c.", "The crystal's relaxation began in space group C2/c with 26 atoms in the primitive cell, and didn't keep that symmetry.", "The magnetic order is undecided, since the lowest states are too close to rank with confidence.", "A U works against bonds between atoms of Mo or W, and favours moments in their place. In this crystal, atoms of Mo or W have moments, and their polyhedra share edges or faces. Not all such neighbours really bond. But if these do, their moments, their couplings and the gap may be false, and a form with shorter bonds may be more stable.", "The gap in r²SCAN+U+rVV10 may be too narrow, but a U on Mo or W can also open a gap in a crystal that is really a metal."]}, "run_times": {"this_calculation": ["The learned potential PET-OMat, first guess at the structure, which DFT may not use (26 atoms): 17 s on 4 vCPUs (AMD EPYC).", "The learned potential PET-OMat, screening and relaxations of candidate slabs, 6 runs: from 8 s (at most 96 atoms) to 8.9 min (at most 96 atoms, 12 faces) on 16 vCPUs, summing to 18 min.", "r²SCAN+U+rVV10 single point, 8 runs (spin-polarised): from 24 s (26 atoms, 6 k-points, cell with vacuum) to 32 min (130 atoms, 6 k-points, cell with vacuum) on 16 vCPUs (AMD EPYC), summing to 40 min.", "r²SCAN+U+rVV10 relaxation in a fixed cell, 5 runs (spin-polarised): from 62 s (26 atoms, 12 k-points, cell with vacuum, 6 steps) to 13 min (78 atoms, 4 k-points, cell with vacuum, 14 steps) on 16 vCPUs, summing to 20 min.", "r²SCAN+U+rVV10 single point with band energies, 3 runs (spin-polarised): from 15 s (26 atoms, 20 k-points, bands at 1 k-point) to 3.4 min (52 atoms, 15 k-points, bands at 17 k-points, cell with vacuum) on 16 vCPUs, summing to 4.3 min.", "HSE06 single point with band energies (26 atoms, 20 k-points, bands at 6 k-points, spin-polarised): 2.2 min on 32 vCPUs (AMD EPYC).", "PBEsol+U single point, 6 runs (26 atoms, 5 k-points, spin-polarised): 25 to 44 s each on 4 vCPUs (AMD EPYC), summing to 3.0 min.", "PBEsol+U search for the lowest filling of the orbitals (26 atoms, 5 k-points, spin-polarised, light settings): 3.6 min on 4 vCPUs (AMD EPYC).", "HSE06 single point with band energies (26 atoms, 20 k-points, bands at 6 k-points, spin-polarised): 18 min on 32 vCPUs (AMD EPYC).", "HSE06 single point (26 atoms, 6 k-points, spin-polarised, cell with vacuum): 33 min on 16 vCPUs (AMD EPYC).", "r²SCAN+U+rVV10 single point, out of memory, 2 runs (spin-polarised, cell with vacuum): 14 s (130 atoms, 6 k-points) and 49 s (208 atoms, 4 k-points) on 32 vCPUs.", "r²SCAN+U+rVV10 single point, with its SCF unconverged, 2 runs (130 atoms, 6 k-points, spin-polarised, cell with vacuum): 47 to 97 min each on 32 vCPUs (AMD EPYC).", "Together these used 119 vCPU-hours."]}}